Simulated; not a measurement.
{"formula": "Mg3Sc2TaN6", "space_group": "C2/m", "property": "relaxed structure and formation energy", "method": {"name": "r²SCAN", "program": "dft", "known_error": "On compounds other than oxides and halides in our tests, it missed measured formation enthalpies by 0.06 eV per atom and volumes by 1.6% on average. Its competing phases and elements may have used any of our builds. Put on one zero, their energies agreed within 0.13 meV per atom in nine of ten, but about one magnetic run in fifty ended in another state."}, "notes": ["A learned potential took the relaxation's first steps, and DFT finished it. No distortion of lower symmetry was looked for, except any that an order of spins or orbitals brings, so the crystal may be unstable against one.", "The values with spin–orbit coupling rest on a further run, with no atom moved. All the others leave it out.", "The hull is built from a list of measured and predicted phases of these elements, in the same method. Most of those were relaxed by a learned potential and then loosely by DFT, which in a few left the potential's cell as it was.", "In our tests the cohesive energies of 22 transition metals missed by 0.4 eV per atom on average, and a compound carries its elements' errors in proportion.", "The states at the Fermi level are averaged over about 0.1 eV.", "A label such as Mg1 counts that element's sites, in the structure's order.", "The formation energy is relative to hcp Mg, hcp Sc (ferromagnetic in r²SCAN, unlike the real metal; the moments lower that metal by about 40 meV per Sc atom), bcc Ta and N₂ molecules.", "Our list of phases has no other structure of this formula, so none was compared."], "structure": {"cell": {"a": 5.437, "b": 9.413, "c": 5.374, "beta": 109.8}, "sites": [["Mg", "2a", 0, 0, 0], ["Mg", "4g", 0, 0.3323, 0], ["Sc", "4h", 0, 0.1666, 0.5], ["Ta", "2d", 0, 0.5, 0.5], ["N", "4i", 0.2588, 0, 0.7347], ["N", "8j", 0.2395, 0.3399, 0.7385]], "relaxed_in": "r²SCAN", "before_relaxation": {"source": "a calculated one from the Alexandria database", "space_group": "C2/m", "cell": {"a": 5.471, "b": 9.471, "c": 5.411, "beta": 109.8}, "sites": [["Mg", "2a", 0, 0, 0], ["Mg", "4g", 0, 0.3322, 0], ["Sc", "4h", 0, 0.1666, 0.5], ["Ta", "2d", 0, 0.5, 0.5], ["N", "4i", 0.2583, 0, 0.7346], ["N", "8j", 0.2395, 0.3397, 0.7383]]}}, "values": {"formation_energy_eV_per_atom": -1.44, "energy_above_hull_meV_per_atom": 76, "cohesive_energy_eV_per_atom": 5.6, "band_gap_eV": 0.0, "states_at_fermi_level_per_eV_per_atom": 0.28, "unenhanced_sommerfeld_coefficient_mJ_per_K2_per_mol_of_atoms": 0.67, "density_g_per_cm3": 5.49, "volume_Å3_per_atom": 10.78, "magnetic_order": "none", "formation_energy_with_spin_orbit_eV_per_atom": -1.439, "band_gap_with_spin_orbit_eV": 0.0, "states_at_fermi_level_with_spin_orbit_per_eV_per_atom": 0.29, "dimensions_of_bonding": 3, "is_polar": false, "nearest_neighbours_Å": {"Ta–N": 2.1, "Sc–N": 2.2, "Mg–N": 2.21}, "neighbours": {"Mg1": "6 N (4 at 2.21 and 2 at 2.32 Å) [MgN₆ octahedron, angles 86 to 94°]", "Mg2": "6 N (2 at 2.22, 2 at 2.23 and 2 at 2.29 Å) [MgN₆ octahedron, angles 85 to 92°]", "Sc": "6 N (2 at 2.20 and 4 at 2.21 Å), 6 Mg at 3.11 Å, 3 Sc at 3.14 Å and 3 Ta at 3.14 Å [ScN₆ octahedron, angles 84 to 93°]", "Ta": "6 N (2 at 2.10 and 4 at 2.12 Å), 6 Mg (2 at 3.11 and 4 at 3.12 Å) and 6 Sc at 3.14 Å [TaN₆ octahedron]", "N1": "1 Ta at 2.10 Å, 2 Sc at 2.20 Å and 3 Mg (2 at 2.23 and 1 at 2.32 Å)", "N2": "1 Ta at 2.12 Å, 2 Sc at 2.21 Å and 3 Mg (1 at 2.21, 1 at 2.22 and 1 at 2.29 Å)"}, "shortest_distances_of_other_pairs_Å": {"Mg–Mg": 3.13}, "lowest_mixture_of_other_formulas": [{"formula": "Mg2TaN3", "space_group": "C2/m", "share_of_atoms": 0.5, "formation_energy_eV_per_atom": -1.323, "structure_is_by_analogy": true}, {"formula": "ScN", "space_group": "Fm-3m", "share_of_atoms": 0.333, "formation_energy_eV_per_atom": -2.18, "structure_is_from": "the Materials Project"}, {"formula": "Mg3N2", "space_group": "Ia-3", "share_of_atoms": 0.139, "formation_energy_eV_per_atom": -0.922, "structure_is_from": "the Materials Project"}, {"formula": "N2", "space_group": "Pa-3", "share_of_atoms": 0.028, "formation_energy_eV_per_atom": -0.016, "structure_is_from": "the Materials Project"}], "energy_above_that_mixture_meV_per_atom": 76}, "notes_on_the_results": {"notes": ["Through its 6 N, each Mg shares edges with 6 Mg, 4 Sc and 2 Ta, and corners with 4 Sc and 2 Ta. Through its 6 N, Sc shares edges with 6 Mg, 3 Sc and 3 Ta, and corners with 6 Mg. Through its 6 N, Ta shares edges with 6 Mg and 6 Sc, and corners with 6 Mg.", "No lower state came from starting with parallel spins.", "Its Fermi level lies about 0.5 eV below a gap of about 1.7 eV, with 1 hole between them for every 12 atoms."]}, "run_times": {"relaxation_and_ground_state": ["The learned potential PET-MAD, first guess at the structure, which DFT may not use (12 atoms): 16 s on 4 vCPUs (AMD EPYC).", "r²SCAN single point, 2 runs (12 atoms): 12 s (294 k-points, light settings) and 14 s (80 k-points, spin-polarised) on 4 vCPUs (AMD EPYC).", "r²SCAN single point, 3 runs (12 atoms): from 6 s (294 k-points, spin-polarised, light settings) to 11 s (9×9×9 k-mesh) on 16 vCPUs (AMD EPYC), summing to 25 s.", "r²SCAN relaxation (12 atoms, 288 k-points, 6 steps): 12 s on 16 vCPUs (AMD EPYC).", "r²SCAN single point with band energies (12 atoms, 392 k-points, bands at 476 k-points): 11 s on 16 vCPUs (AMD EPYC).", "r²SCAN single point with density of states (12 atoms, 135 k-points, 1,080-point k-mesh for the density of states): 9 s on 16 vCPUs (AMD EPYC).", "r²SCAN+SOC single point with density of states (12 atoms, 135 k-points, 1,080-point k-mesh for the density of states): 19 s on 16 vCPUs (AMD EPYC).", "Together these used 23 vCPU-minutes."]}}